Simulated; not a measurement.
{"formula": "Na3MoO3F3", "space_group": "R3", "property": "Bader charges", "method": {"name": "r²SCAN, with Bader's analysis of the density", "program": "our DFT code", "known_error": "In our tests on over 100 crystals, our DFT code's and VASP's mean charges of an element differed by 0.01 e in the median, and by about 0.3 e at most, in perchlorates, where our DFT code's match a calculation with all the electrons."}, "notes": ["A Bader charge is not an oxidation state: in a salt it's usually smaller, and in an alloy it also counts how the atoms share the space.", "Our own script averages the atoms' charges, and gives any maximum of the density on a bond between two like atoms of a non-metal or metalloid to those atoms.", "The remaining notes are on the crystal's structure and ground state.", "In a wide-gap oxide of Ti, V, Nb, Ta, Mo or W, the gap in r²SCAN is typically 0 to 15% below the measured edge of absorption, by our tests."], "values": {"mean_charges_e": {"Na": 0.9, "Mo": 2.86, "O": -1.05, "F": -0.81}, "mean_basin_volumes_Å3": {"Na": 8.3, "Mo": 9.0, "O": 17.0, "F": 15.4}}, "structure": {"cell": {"a": 5.591, "c": 14.544}, "sites": [["Na", "3a", 0, 0, 0], ["Na", "3a", 0, 0, 0.2187], ["Na", "3a", 0, 0, 0.502], ["Mo", "3a", 0, 0, 0.7279], ["O", "9b", 0.029, 0.4064, 0.4448], ["F", "9b", 0.0796, 0.6916, 0.291]], "relaxed_in": "r²SCAN", "starting_structure": "a measured one from the Crystallography Open Database"}, "ground_state": {"method": "r²SCAN", "program": "our DFT code", "energy_above_hull_meV_per_atom": 0, "magnetic_order": "none"}, "run_times": {"this_property": ["Our DFT code, r²SCAN single point with Bader charges (10 atoms, 7×7×7 k-mesh): 11 s on 4 vCPUs (AMD EPYC)."]}}